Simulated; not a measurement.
{"formula": "Sc2TiNi4Ge4", "space_group": "Immm", "property": "plasma frequency and Fermi velocity", "method": {"name": "r²SCAN", "program": "The DFT code and BoltzTraP2 26.3.1", "known_error": "In our tests on 28 metals, its plasma frequencies missed the measured ones by 13% in the median and were mostly too high, most of all in the magnets Fe and FeSn, at 1.7 and 2.6 times the measured."}, "notes": ["BoltzTraP2 interpolated the bands from 560 irreducible k-points. The sums over the Fermi surface are at 300 K, without spin–orbit coupling. The plasma frequency is Drude's, unscreened. All electrons are taken to have one mean free path λ, which isn't calculated. Correlations that make electrons heavier are left out.", "These are the figures of the magnetic order that is given, and can change much with that order."], "caution": "The crystal's structure or ground state is in some doubt; see the notes after the results.", "values": {"plasma_frequency_eV": 2.7, "rms_fermi_velocity_1e5_m_per_s": 2.62, "resistivity_times_mean_free_path_1e-16_ohm_m2": 19.8, "lowest_plasma_frequency_eV": 2.34, "highest_plasma_frequency_eV": 3.16, "resistivity_times_mean_free_path_along_best_axis_1e-16_ohm_m2": 16.3, "resistivity_times_mean_free_path_along_worst_axis_1e-16_ohm_m2": 25.7, "spin_polarisation_of_current_percent": 5}, "structure": {"cell": {"a": 3.864, "b": 6.478, "c": 12.766}, "sites": [["Sc", "4i", 0, 0, 0.373], ["Ti", "2b", 0, 0.5, 0.5], ["Ni", "8l", 0, 0.198, 0.1787], ["Ge", "4g", 0, 0.2912, 0], ["Ge", "4j", 0.5, 0, 0.2132]], "relaxed_in": "r²SCAN", "starting_structure": "a calculated one from the Open Quantum Materials Database"}, "ground_state": {"method": "r²SCAN", "program": "dft", "energy_above_hull_meV_per_atom": 48, "magnetic_order": "ferromagnetic", "kind_of_order_is_decided_in_this_method": false}, "notes_on_the_results": {"notes": ["The plasma frequency is 3.16 eV along a, 2.51 along c and 2.34 along b, with a root mean square of 2.70.", "The resistivity times λ is 16.3 × 10⁻¹⁶ Ω m² along a, 19.6 along c and 25.7 along b, with a harmonic mean of 19.8.", "The mean plasma frequency is 1.95 eV for the majority spin and 1.86 eV for the minority spin, which add in squares. In these sums the two spins have 0.31 and 0.28 states per eV and atom, with root-mean-square velocities of 2.64 and 2.61 × 10⁵ m/s. With one relaxation time, the current's spin polarisation is 5%, in favour of the majority spin.", "The remaining notes are on the crystal's structure and ground state.", "The magnetic order is undecided, since the lowest states are too close to rank with confidence. DFT often gives a metal weak moments that the real one lacks, so this one's may not be real."]}, "run_times": {"this_property": ["r²SCAN single point with band energies, 5 runs (11 atoms, 768 k-points, spin-polarised): from 26 s (bands at 210 k-points) to 51 s (bands at 320 k-points) on 16 vCPUs (AMD EPYC), summing to 3.2 min.", "BoltzTraP2, band interpolation and Boltzmann transport, 3 runs (11 atoms, 12 bands): from 6 s (93 irreducible k-points) to 7 s (560 irreducible k-points) on 4 vCPUs (Intel Xeon), summing to 19 s.", "Together these used 53 vCPU-minutes."]}}